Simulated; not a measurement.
{"reaction": "Mo(NtBu)2Me2 → Mo(NtBu)2Me + Me", "what": "Loss of Me from bis(tert-butylimido)dimethylmolybdenum as a radical, in the gas", "ligands": {"NtBu": "tert-butylimido", "Me": "methyl"}, "about": "Each species is calculated as one uncharged molecule in vacuum, in its lowest form found, whatever its form in a real solid, liquid or vapour. Molecules are chosen to fill series, and some have never been made.", "series": ["Loss of X from Mo(NtBu)2X2 as a radical, in the gas"], "method": {"program": "The DFT code, in Gaussian basis sets, with all electrons and scalar relativity (X2C).", "structures": "Shapes, conformers and spins were searched with the learned potential OrbMol-v2. The lowest few of each spin were then relaxed in PBE0-D3(BJ), which also gave the harmonic vibrations. That used x2c-TZVPPall on C and H, and the energies' basis on other atoms.", "energies": "Single points on those structures, each with a search for lower electronic states, in x2c-TZVPPall (quadruple zeta from K on) with added diffuse functions, and with no counterpoise correction. Open shells are unrestricted, and so is a singlet where that lowers it. Each species has the spin that is lowest in ωB97M-V, which is the main method. ωB97M(2) is a double hybrid. Its second-order term can fail badly for a partly filled d shell, above all in the first row.", "thermal_terms": "An ideal gas at 1 bar, of rigid rotors with PBE0-D3(BJ)'s unscaled harmonic vibrations. The entropy of modes under about 100 cm⁻¹ is damped by Grimme's formula. Only one conformer counts, so entropies and free energies of floppy molecules are rough. All the methods share these terms, and the spin–orbit shift.", "charges_and_bond_orders": "Intrinsic charges and spin populations come from the DFT code's own form of intrinsic atomic orbitals, and bond orders are Wiberg–Mayer indices in similar orbitals.", "spin_orbit_coupling": "Its shift is that of self-consistent two-component PBE0, in a triple-zeta basis with spin–orbit core potentials on heavy atoms. A light degenerate radical has its first-order lowering instead, and a free F, Cl or Br atom has its hydride's shift plus that lowering (an atom's from the DFT code's built-in PBE atom)."}, "check_against_measurements": "On 30 measured transition metals' bond enthalpies (nearly all to F, Cl or methyl, and none of them to Zr or Hf), ωB97M-V is off by a mean of 18 kJ/mol (4.8%), and passes the marks that were set beforehand. Its changes between like molecules are 23% off, and 47 of the 49 clear ones have the right sign. The other methods' mean errors are PBE0-D3(BJ) 3.7%, r²SCAN-D4 6.2%, ωB97M(2) 5.3%, CCSD(T) 3.8% on 25. CCSD(T)'s leaves out 1 case with a free Cu atom or opposed spins, withheld by a rule made after this check showed that such values can be far off.", "check_of_the_search": "Of 139 random reactions that were searched again, with 2.5 times the effort and other random starts, 0 of 263 species and 2 of 32 saddles came out over 4 kJ/mol lower. The largest fall in a barrier was 41 kJ/mol (13%). The reaction enthalpies moved by a mean of 0.1 kJ/mol (0.04%). That leaves out 1 whose repeat hadn't ended.", "products_less_reactants": {"enthalpy_at_298_K_kJ_per_mol": {"ωB97M-V": 289.0, "PBE0-D3(BJ)": 287.6, "r²SCAN-D4": 278.6, "ωB97M(2)": 296.3}, "agreement": "The 4 values agree on its sign. They span 18 kJ/mol, or 6% of ωB97M-V's.", "no_value": {"CCSD(T)": "A run failed, or lacked memory."}, "its_parts_kJ_per_mol": {"ωB97M-V electronic energy": 301.0, "spin–orbit shift": -0.1, "PBE0-D3(BJ) zero-point energy": -16.4, "heating to 298 K": 4.5}, "PBE0-D3(BJ)_entropy_at_298_K_J_per_mol_K": 168, "ωB97M-V_Gibbs_energy_at_1_bar_kJ_per_mol": {"298 K": 239, "500 K": 205, "700 K": 171}, "D3(BJ)_dispersion's_part_of_PBE0's_value_kJ_per_mol": 11.4}, "the_broken_bond_in_PBE0-D3(BJ)": {"ligand": "Me", "distances_Å": {"Mo–C": 2.122}, "bond_order": 0.83, "relaxed_force_constant_N_per_m": 210, "ligand's_intrinsic_charge_e": -0.33, "ligand's_Bader_charge_e": -0.4, "electronic_energy_to_part_the_unrelaxed_fragments_kJ_per_mol": 335, "their_relaxation_afterwards_kJ_per_mol": {"the rest": -2, "the ligand": -33}}, "ceilings_on_the_rate": {"method": "A rough ceiling, as no path was searched: the equilibrium constant, times the rate at which the two products would rejoin if every collision of hard spheres 5 Å across did so, and at most kT/h. A barrier to rejoining, a change of spin or the need to line up makes the real rate lower, perhaps by powers of ten. It's the forward rate alone, in the high-pressure limit, so a small molecule at a reactor's pressure can be far slower, and a surface far faster. The rates aren't checked against measurements, and an error of 10 kJ/mol changes one 8-fold at 300 °C. The methods share their entropies, whose error can be tenfold too, and isn't in the spread.", "200 °C": {"log10_of_the_rate_per_s": {"ωB97M-V": -13.1, "PBE0-D3(BJ)": -13.0, "r²SCAN-D4": -12.0, "ωB97M(2)": -13.9}, "spread_across_methods_in_powers_of_ten": 2.0, "in_ωB97M-V": {"set_by": "the products' parting", "ΔH_kJ_per_mol": 289, "log10_of_the_prefactor_of_exp(−ΔH/RT)_per_s": 18.8}}, "300 °C": {"log10_of_the_rate_per_s": {"ωB97M-V": -7.6, "PBE0-D3(BJ)": -7.5, "r²SCAN-D4": -6.6, "ωB97M(2)": -8.3}, "spread_across_methods_in_powers_of_ten": 1.6, "in_ωB97M-V": {"set_by": "the products' parting", "ΔH_kJ_per_mol": 288, "log10_of_the_prefactor_of_exp(−ΔH/RT)_per_s": 18.7}}, "400 °C": {"log10_of_the_rate_per_s": {"ωB97M-V": -3.7, "PBE0-D3(BJ)": -3.6, "r²SCAN-D4": -2.9, "ωB97M(2)": -4.3}, "spread_across_methods_in_powers_of_ten": 1.4, "in_ωB97M-V": {"set_by": "the products' parting", "ΔH_kJ_per_mol": 287, "log10_of_the_prefactor_of_exp(−ΔH/RT)_per_s": 18.6}}}, "species": [{"species": "Mo(NtBu)2Me2", "name": "bis(tert-butylimido)dimethylmolybdenum", "formula": "C10H24MoN2", "spin": "singlet", "starts_relaxed": {"by the learned potential": 32, "by DFT, until clearly higher": 1}, "in_PBE0-D3(BJ)": {"bonds_to_the_centre": [{"ligand": "NtBu", "count": 2, "distances_Å": {"Mo–N": 1.726}, "bond_order": 1.9, "relaxed_force_constant_N_per_m": 683, "ligand's_intrinsic_charge_e": -0.34}, {"ligand": "Me", "count": 2, "distances_Å": {"Mo–C": 2.122}, "bond_order": 0.83, "relaxed_force_constant_N_per_m": 210, "ligand's_intrinsic_charge_e": -0.33}], "angles_degrees": {"C–Mo–C": [117], "C–Mo–N": [107], "N–Mo–N": [113]}, "centre's_charge_e": {"intrinsic": 1.32, "Bader": 2.1}, "dipole_moment_D": 1.24, "highest_filled_level_eV": -6.62, "orbital_gap_eV": 5.22, "zero_point_energy_kJ_per_mol": 850.1, "entropy_at_298_K_J_per_mol_K": 583, "strongest_harmonic_infrared_bands_[cm⁻¹,km/mol]": [[1277, 359], [1330, 137], [3050, 149], [3133, 142], [3139, 115]], "atoms_Å": "Mo 0.000 0.000 0.000; C 1.112 3.114 1.774; C 1.965 1.871 1.533; C 3.094 2.181 0.552; C 2.545 1.372 2.856; N 1.151 0.821 0.990; H 0.697 3.481 0.836; H 1.713 3.909 2.221; H 0.285 2.881 2.447; H 3.693 1.288 0.369; H 2.689 2.522 -0.402; H 3.745 2.962 0.952; H 3.183 2.136 3.305; H 1.743 1.132 3.555; H 3.140 0.472 2.693; C -2.000 3.094 -1.042; C -1.114 2.199 -1.907; C -1.883 1.746 -3.148; C 0.152 2.943 -2.322; N -0.765 1.025 -1.159; H -2.301 3.985 -1.597; H -2.897 2.555 -0.735; H -1.465 3.407 -0.144; H -2.181 2.609 -3.748; H -2.779 1.196 -2.859; H -1.261 1.092 -3.761; H -0.099 3.818 -2.925; H 0.801 2.290 -2.908; H 0.705 3.276 -1.444; C -1.529 -0.698 1.296; H -1.081 -1.360 2.044; H -2.260 -1.256 0.703; H -2.053 0.104 1.818; C 1.079 -1.459 -1.099; H 1.858 -1.039 -1.737; H 1.549 -2.147 -0.389; H 0.376 -2.009 -1.733"}}, {"species": "Mo(NtBu)2Me", "name": "bis(tert-butylimido)(methyl)molybdenum", "formula": "C9H21MoN2", "spin": "doublet", "⟨S²⟩_in_ωB97M-V": 0.757, "starts_relaxed": {"by the learned potential": 32, "by DFT, until clearly higher": 2}, "in_PBE0-D3(BJ)": {"bonds_to_the_centre": [{"ligand": "NtBu", "count": 2, "distances_Å": {"Mo–N": 1.73}, "bond_order": 1.95, "relaxed_force_constant_N_per_m": 669, "ligand's_intrinsic_charge_e": -0.36}, {"ligand": "Me", "count": 1, "distances_Å": {"Mo–C": 2.127}, "bond_order": 0.8, "relaxed_force_constant_N_per_m": 202, "ligand's_intrinsic_charge_e": -0.36}], "angles_degrees": {"C–Mo–N": [109], "N–Mo–N": [114]}, "centre's_charge_e": {"intrinsic": 1.07, "Bader": 1.76}, "centre's_intrinsic_spin_population": 1.06, "dipole_moment_D": 0.73, "highest_filled_level_eV": -5.37, "orbital_gap_eV": 3.58, "zero_point_energy_kJ_per_mol": 755.5, "entropy_at_298_K_J_per_mol_K": 556, "strongest_harmonic_infrared_bands_[cm⁻¹,km/mol]": [[1268, 305], [1319, 117], [3050, 153], [3132, 139], [3139, 118]], "atoms_Å": "Mo 0.000 0.000 0.000; C 1.463 -1.938 2.813; C -0.029 -1.668 2.635; C -0.774 -2.971 2.349; C -0.594 -1.006 3.892; N -0.217 -0.761 1.538; H 1.875 -2.410 1.921; H 1.631 -2.600 3.665; H 2.000 -1.004 2.985; H -0.656 -3.669 3.181; H -0.389 -3.440 1.443; H -1.838 -2.776 2.207; H -1.654 -0.785 3.760; H -0.480 -1.666 4.755; H -0.070 -0.071 4.095; C 1.351 -3.315 -1.210; C 1.827 -1.928 -1.633; C 1.823 -1.815 -3.157; C 3.231 -1.661 -1.091; N 0.937 -0.925 -1.121; H 2.000 -4.087 -1.627; H 1.361 -3.406 -0.123; H 0.332 -3.489 -1.558; H 0.818 -1.985 -3.547; H 2.497 -2.554 -3.595; H 2.146 -0.820 -3.464; H 3.235 -1.716 -0.001; H 3.566 -0.665 -1.383; H 3.937 -2.397 -1.481; C 0.938 1.888 0.281; H 0.333 2.490 0.969; H 0.990 2.397 -0.689; H 1.951 1.831 0.683"}}, {"species": "Me", "name": "methyl radical", "formula": "CH3", "smiles": "[CH3]", "spin": "doublet", "⟨S²⟩_in_ωB97M-V": 0.753}], "run_times": ["search over shapes, conformers and spins, with the learned potential OrbMol-v2, 3 runs (4 to 37 atoms): 14 to 547 s each on 4 vCPUs (AMD EPYC).", "PBE0-D3(BJ) relaxations and vibrations, in the DFT code, 2 runs (33 to 37 atoms): 295 to 544 s each on 16 vCPUs (AMD EPYC).", "single points in four functionals, with PBE0's charges and bond orders, in the DFT code, 2 runs (33 to 37 atoms): 209 to 231 s each on 16 vCPUs (AMD EPYC).", "PBE0-D3(BJ) relaxations and vibrations, in the DFT code (4 atoms): 14 s on 4 vCPUs (Intel Xeon).", "single points in four functionals, with PBE0's charges and bond orders, in the DFT code (4 atoms): 15 s on 4 vCPUs (AMD EPYC).", "PBE0 single points without and with spin–orbit coupling, in the DFT code, 2 runs (33 to 37 atoms): 17 to 97 s each on 16 vCPUs (AMD EPYC).", "CCSD(T) in a triple-zeta basis, and MP2 in a quadruple-zeta one, in the DFT code (37 atoms): 119 s on one H100.", "CCSD(T), not tried on CPUs once it had given no value on a GPU: 1 s on 4 vCPUs (AMD EPYC).", "PBE0 single points without and with spin–orbit coupling, in the DFT code (4 atoms): 3 s on 4 vCPUs (AMD EPYC).", "CCSD(T) in a triple-zeta basis, and MP2 in a quadruple-zeta one, in the DFT code (4 atoms): 4 s on 4 vCPUs (AMD EPYC).", "PBE0-D3(BJ) single points of the two unrelaxed fragments, in the DFT code (33 atoms): 19 s on 8 vCPUs (AMD EPYC)."]}